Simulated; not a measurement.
{"material": "amorphous Sb₂₉Ge₁₄Te₅₇", "family": "selector and phase-change alloys", "design": {"base": "Te", "second": "Ge", "second_percent": 14, "third": "Sb", "third_percent": 29, "fourth": null, "fourth_percent": 0}, "nominal_atomic_percent": {"Ge": 14.0, "Sb": 29.0, "Te": 57.0}, "method": "One cell of this glass, which learned potentials quenched from the melt and DFT then relaxed. One cell's values scatter about the glass's. The melts were cooled under a load, which was chosen to bring six trial glasses near their measured densities. So fast a quench leaves more disorder than a real glass has, and the composition may really crystallise or unmix. VASP then calculated the cells in r²SCAN+rVV10 at one k-point, without spin. A cell counts as relaxed if no force is over 0.15 eV/Å. A learned potential proposes how the ions follow a strain or a field, and directions in which it slides are pinned. That can leave one cell's modulus a fifth too high. The moduli are Voigt's averages, an upper bound. Neighbours are counted within 0.4 Å of the sum of their covalent radii but not across four-membered rings, and their means are over the atoms. The mean bond length averages each kind of bond's median. The formation energy is from the elements' crystals and molecules, whose runs had their own cutoff and k-meshes, with no correction. The electrons' responses are plain r²SCAN's. The spectrum is of independent electrons on a finer mesh, with the empty bands raised by HSE06's shift. Tauc's line is fitted where α is 100,000 to 400,000 per cm. The index is at 1550 nm, from that spectrum alone. The index leaves out the defects' absorption, below the Tauc gap or under 0.25 eV in r²SCAN. A nearly gapless cell's index can be a fifth from the others'.", "check_against_measurements": {"summary": "Against measurements on chalcogenide films and glasses, this method's mean error, and its root-mean-square error in a change, were: density 3% low and 4% (32 cases, and 1 with no value); Young's modulus 14% low and 20% (32 cases); index 7% high and 11% (18 cases); dielectric constant κ 4% high and 24% (8 cases, and 2 with no value); Tauc gap 22% low and 29% (27 cases). Over amorphous materials of all sorts, they were 1% high and 2% for 50 bond lengths, and 1% high and 13% for 53 coordination numbers. Between like materials the Tauc gap did no better than predicting no change. There were too few cases to judge dielectric constant κ. No formation energy or thermal conductivity was compared.", "properties": {"density": {"bar": "met", "least_change_taken_as_resolved": "10%"}, "Young's modulus": {"bar": "missed, with an error in a change of 20%, against a bar of 13% and 44% for predicting no change", "least_change_taken_as_resolved": "22%"}, "refractive index": {"bar": "missed, with an error in a change of 11%, against a bar of 3.5% and 22% for predicting no change", "least_change_taken_as_resolved": "13%"}, "mean bond length": {"bar": "missed, with an error in a change of 2.7% among films, against a bar of 2% and 22% for predicting no change", "least_change_taken_as_resolved": "4%"}, "mean coordination number": {"bar": "missed, with an error in a change of 13% (15% among films), against a bar of 10% and 69% for predicting no change", "least_change_taken_as_resolved": "17%"}}, "failed": {"Tauc gap, between like materials": "an error in a change of 29%, against a bar of 9% and 24% for predicting no change"}}, "atoms_in_the_cell": {"Ge": 14, "Sb": 28, "Te": 56}, "density_g_per_cm3": 5.893, "youngs_modulus_gpa": 24.81, "mean_coordination": 2.857, "mean_bond_length_angstrom": 2.899, "formation_energy_ev_per_atom": 0.016, "bulk_modulus_gpa": 21.083, "shear_modulus_gpa": 9.514, "failures": [], "structure_from_the_learned_potential": {"cubic_cell_side_angstrom": 14.749, "positions_angstrom": {"Ge": [[6.05, 4.888, 7.132], [4.242, 13.445, 10.265], [7.167, 13.576, 13.759], [3.151, 9.741, 10.218], [2.984, 7.498, 6.951], [0.262, 9.086, 0.221], [4.856, 2.752, 10.085], [10.105, 14.157, 0.226], [12.72, 1.869, 10.557], [3.937, 0.981, 13.629], [13.667, 8.189, 11.149], [1.845, 7.048, 3.722], [12.148, 12.076, 0.446], [10.793, 11.63, 6.795]], "Sb": [[2.665, 1.655, 3.258], [13.757, 4.244, 4.121], [6.107, 8.189, 2.565], [14.496, 9.967, 7.782], [13.267, 9.893, 3.995], [4.264, 9.998, 13.783], [9.49, 3.191, 5.685], [9.08, 11.511, 4.75], [8.747, 1.988, 12.057], [14.372, 4.765, 0.347], [5.767, 13.919, 2.937], [11.899, 7.098, 0.089], [13.355, 0.454, 2.818], [5.007, 0.753, 6.717], [2.115, 3.63, 7.252], [10.526, 9.354, 8.182], [9.337, 1.729, 3.204], [0.347, 2.568, 13.305], [2.988, 11.189, 2.874], [12.048, 0.385, 7.283], [9.789, 5.183, 10.657], [1.158, 12.914, 14.028], [3.887, 11.48, 6.805], [7.314, 6.797, 13.853], [12.365, 1.232, 13.157], [7.318, 8.248, 10.152], [3.426, 5.896, 14.433], [8.808, 7.472, 3.78]], "Te": [[8.036, 1.37, 14.7], [13.543, 7.389, 2.442], [7.073, 4.274, 11.736], [7.184, 9.493, 0.174], [9.475, 6.102, 1.101], [14.319, 4.028, 10.39], [10.899, 14.335, 4.116], [11.923, 2.676, 1.865], [1.035, 0.883, 0.739], [5.575, 10.791, 4.018], [8.223, 6.396, 8.134], [4.63, 7.34, 12.237], [6.882, 2.439, 8.21], [11.586, 4.984, 5.787], [1.424, 10.336, 12.662], [0.525, 5.829, 6.037], [1.024, 7.887, 9.379], [13.224, 13.112, 12.843], [1.637, 9.608, 5.275], [8.438, 10.768, 9.632], [5.86, 0.594, 11.59], [9.525, 13.056, 12.596], [3.028, 13.824, 4.678], [2.945, 1.081, 8.816], [6.034, 13.044, 8.007], [10.641, 2.373, 9.099], [4.899, 9.077, 8.087], [4.369, 6.712, 4.754], [12.662, 8.203, 6.35], [7.532, 4.865, 4.516], [2.028, 11.965, 8.995], [13.171, 12.414, 6.062], [12.569, 6.058, 9.608], [14.483, 11.701, 1.823], [4.066, 3.335, 5.22], [2.881, 8.547, 1.439], [5.178, 1.814, 1.893], [8.104, 12.741, 1.516], [14.02, 0.034, 9.27], [1.854, 4.514, 2.124], [4.032, 12.638, 0.492], [3.724, 5.354, 8.867], [9.917, 13.564, 8.268], [2.073, 14.584, 11.877], [10.607, 10.093, 2.833], [10.803, 3.86, 13.073], [5.474, 11.26, 11.486], [12.586, 10.481, 9.948], [14.574, 1.712, 5.149], [8.112, 9.184, 6.111], [7.475, 0.114, 5.034], [12.177, 9.728, 13.798], [5.884, 5.377, 1.207], [3.234, 3.512, 12.7], [0.612, 6.708, 13.31], [9.639, 7.781, 11.828]]}}, "structure_relaxed_by_dft": {"cubic_cell_side_angstrom": 14.828, "positions_angstrom": {"Ge": [[6.125, 4.993, 7.135], [4.435, 13.472, 10.321], [7.201, 13.761, 13.9], [3.198, 9.864, 10.234], [2.781, 7.444, 7.365], [0.227, 9.091, 0.055], [5.008, 2.868, 10.202], [10.125, 14.37, 0.254], [13.063, 1.809, 10.585], [4.031, 1.06, 13.631], [13.313, 8.136, 11.014], [1.581, 7.065, 3.8], [12.001, 12.066, 0.534], [10.729, 11.776, 6.767]], "Sb": [[2.65, 1.665, 3.139], [13.764, 4.187, 4.108], [6.208, 8.005, 2.676], [14.652, 10.169, 7.913], [13.19, 9.858, 3.801], [4.294, 10.003, 13.971], [9.551, 3.001, 5.635], [9.003, 11.472, 4.723], [8.938, 1.946, 11.936], [14.571, 4.863, 0.283], [5.776, 13.939, 2.968], [11.934, 7.023, 14.702], [13.498, 0.318, 3.128], [5.036, 0.859, 6.713], [1.886, 3.786, 7.852], [10.554, 9.56, 8.202], [9.534, 1.666, 3.1], [0.599, 2.649, 13.257], [2.896, 11.304, 2.933], [12.123, 0.313, 7.323], [10.106, 5.288, 10.481], [1.156, 13.052, 14.082], [3.791, 11.437, 6.722], [7.532, 6.781, 13.986], [12.715, 1.329, 13.232], [7.421, 8.016, 10.167], [3.488, 6.061, 14.595], [8.916, 7.278, 3.914]], "Te": [[8.108, 1.507, 14.6], [13.58, 7.382, 2.244], [7.412, 4.344, 11.595], [7.251, 9.416, 0.397], [9.675, 6.009, 1.155], [14.653, 3.938, 10.656], [10.912, 14.249, 4.077], [12.137, 2.508, 1.925], [0.974, 0.898, 0.94], [5.492, 10.874, 4.033], [8.639, 6.364, 8.127], [4.783, 7.518, 12.372], [6.894, 2.542, 8.173], [11.436, 5.036, 5.468], [1.526, 10.492, 12.725], [0.304, 6.03, 5.971], [0.985, 8.088, 9.65], [13.203, 13.081, 13.1], [1.66, 9.605, 5.344], [8.219, 10.731, 9.873], [5.911, 0.597, 11.554], [9.571, 13.084, 12.774], [2.937, 13.897, 4.625], [2.969, 1.367, 8.934], [5.924, 13.287, 8.025], [11.047, 2.495, 9.076], [4.909, 9.058, 8.065], [4.076, 6.516, 4.959], [12.56, 8.157, 6.712], [7.496, 4.681, 4.565], [1.94, 12.037, 8.955], [13.198, 12.383, 6.1], [12.71, 6.309, 8.994], [14.353, 11.824, 2.017], [3.801, 3.754, 5.535], [3.007, 8.656, 1.361], [5.122, 1.75, 1.833], [8.134, 12.91, 1.522], [14.099, 14.64, 9.284], [1.935, 4.659, 2.083], [3.934, 12.807, 0.609], [3.728, 5.479, 9.182], [9.897, 13.699, 8.305], [1.906, 14.806, 11.965], [10.513, 9.988, 2.777], [10.976, 3.69, 13.047], [5.742, 11.301, 11.314], [12.689, 10.635, 10.009], [14.619, 1.802, 5.388], [8.179, 9.147, 6.173], [7.44, 0.142, 5.053], [12.295, 9.758, 13.876], [5.951, 5.421, 1.22], [3.454, 3.632, 12.755], [0.675, 6.799, 13.284], [9.833, 7.815, 11.861]]}}, "run_times": ["melt and quench on a learned NEP in LAMMPS, and an anneal on PET-MAD-S 1.6, 6 runs (98 to 102 atoms): 1,536 to 1,725 s each on 4 vCPUs (AMD EPYC).", "r²SCAN+rVV10 relaxation in VASP, 6 runs (98 to 102 atoms): 1,026 to 2,448 s each on 16 vCPUs (AMD EPYC).", "a step, with no result, 4 runs: 119 to 12,245 s each on 16 vCPUs (AMD EPYC, Intel Xeon).", "r²SCAN+rVV10 elastic constants in VASP, 6 runs (98 to 102 atoms): 863 to 2,704 s each on 16 vCPUs (AMD EPYC, Intel Xeon).", "HSE06 levels in VASP, 4 runs (98 to 102 atoms): 178 to 293 s each on 16 vCPUs (AMD EPYC).", "r²SCAN optical spectrum in VASP, 4 runs (98 to 102 atoms): 657 to 872 s each on 16 vCPUs (AMD EPYC)."]}